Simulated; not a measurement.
{"material": "amorphous Si₄₇Y₃₁Al₂₂ oxide", "nominal_atomic_percent": {"Al": 8.04, "O": 63.44, "Si": 17.18, "Y": 11.33}, "how_its_cells_were_made": "The learned potential PET-MAD-S 1.6 cooled 6 melts of about 101 atoms (starting temperature 3600 to 4300 K) at 79 to 94 K/ps, with its pressure corrected to DFT's, to 45% of their starting temperature, and then to 300 K in a few ps. VASP, in r²SCAN+rVV10 without spin, then relaxed each glass's atoms and volume at 0 K. Springs kept the hot anions from pairing. So fast a quench leaves more disorder than a real glass has, and the composition may really crystallise or unmix.", "cell": "Number 1 of 6. One cell's values scatter about the glass's.", "atoms_in_the_cell": {"Al": 8, "O": 64, "Si": 17, "Y": 12}, "structure": {"method": "A learned potential's quench, last relaxed in r²SCAN+rVV10 by our DFT code.", "cubic_cell_side_angstrom": 10.873, "positions_angstrom": {"Al": [[5.33, 9.91, 8.71], [7.74, 0.27, 4.84], [8.37, 0.37, 9.06], [2.79, 9.32, 10.46], [9.4, 7.79, 6.42], [3.75, 2.95, 10.78], [0.84, 10.51, 2.1], [3.88, 4.99, 4.05]], "O": [[10.17, 1.28, 8.93], [8.79, 6.15, 10.67], [10.81, 7.95, 10.36], [5.35, 4.78, 9.69], [1.15, 2.6, 5.09], [7.84, 10.65, 3.2], [5.49, 2.56, 0.14], [3.43, 6.17, 8.13], [4.83, 8.48, 4.2], [8.05, 8.1, 7.58], [9.46, 9.77, 9.25], [6.21, 7.43, 9.18], [10.14, 8.78, 5.12], [3.13, 4.41, 0.73], [7.77, 2.31, 2.01], [2.04, 1.19, 7.45], [8.32, 7.2, 5.0], [10.49, 10.44, 3.29], [5.52, 5.38, 3.49], [0.31, 0.31, 0.59], [2.42, 7.68, 0.2], [7.74, 9.05, 1.15], [1.29, 6.1, 6.58], [10.63, 2.89, 0.02], [0.07, 8.49, 7.59], [5.12, 7.01, 1.39], [3.66, 9.95, 1.02], [9.39, 0.37, 5.56], [8.98, 3.08, 6.36], [3.93, 3.25, 3.89], [2.89, 5.95, 2.9], [1.47, 9.77, 9.34], [3.63, 5.41, 5.71], [3.03, 1.58, 0.65], [0.19, 3.97, 7.71], [8.68, 0.93, 10.76], [9.62, 6.02, 6.99], [1.24, 8.75, 1.94], [4.1, 2.44, 6.64], [5.45, 8.81, 7.14], [6.72, 9.89, 5.39], [10.67, 4.75, 4.98], [10.05, 7.3, 1.83], [3.46, 2.92, 9.04], [7.81, 4.08, 3.78], [4.27, 0.39, 8.44], [1.07, 10.75, 5.56], [7.64, 1.2, 7.68], [6.62, 3.67, 6.85], [2.37, 0.32, 2.85], [4.01, 10.5, 5.71], [1.33, 3.96, 2.8], [0.97, 5.89, 1.02], [5.0, 0.89, 2.45], [9.37, 4.59, 1.77], [4.08, 8.88, 9.41], [6.94, 1.79, 5.15], [6.2, 6.22, 6.79], [7.65, 6.58, 2.26], [10.04, 2.68, 3.38], [7.75, 3.61, 9.87], [6.41, 4.64, 1.2], [6.84, 10.26, 9.53], [2.95, 8.0, 6.18]], "Si": [[5.2, 9.4, 5.49], [2.83, 6.5, 6.65], [0.04, 5.12, 6.59], [0.74, 7.54, 0.9], [2.07, 4.99, 1.8], [10.28, 1.36, 10.61], [6.52, 7.56, 7.58], [10.56, 10.31, 4.88], [9.0, 6.11, 1.39], [3.48, 1.71, 7.96], [8.76, 3.37, 2.68], [7.54, 2.38, 6.6], [6.13, 5.96, 2.1], [0.38, 3.53, 4.04], [0.02, 9.02, 9.11], [3.58, 0.57, 1.74], [6.37, 3.86, 10.59]], "Y": [[3.0, 1.46, 4.93], [8.58, 8.57, 3.24], [7.9, 5.22, 5.64], [5.99, 2.86, 3.27], [7.1, 0.25, 1.25], [8.06, 8.26, 10.11], [3.55, 8.15, 2.56], [4.28, 6.69, 10.08], [9.72, 4.29, 9.63], [2.27, 9.76, 7.13], [10.78, 1.83, 6.89], [4.77, 4.4, 7.53]]}}, "density": {"method": "The volume that VASP's r²SCAN+rVV10 gave after the learned potential's quench.", "known_error": "It was 4% from the measured density (root mean square) in 45 oxide glasses and dense films.", "g_per_cm3": 3.6}, "thermal_conductivity": {"method": "Calculated by the harmonic theory of Allen and Feldman, in r²SCAN+rVV10 without spin, by our plane-wave PAW DFT code. That relaxed the cell's atoms again at its volume, to 0.003 eV/Å, and found its force constants by perturbation theory, at 500 eV and Γ. They were interpolated to 4×4×4 wavevectors, with the long-ranged forces of the Born charges. A mode's diffusivity sums its couplings to the others by the heat flux, and we gave that sum's delta function a Gaussian's standard deviation of 1.3 meV, which is four spacings of the lower half of the modes. The modes have Bose–Einstein statistics, and the structure is frozen at every temperature. Anharmonicity, the long free paths of sound waves, any electrons' heat and a film's interfaces are left out.", "known_error": "It usually reads low, and it failed its check on films. For about 55 bulk oxide glasses at room temperature, it gave a median 0.8 of the measured value, and 0.65 to 1.1 for eight in ten. About a quarter of those were measured as diffusivities, which we multiplied by our own heat capacities. For 19 oxide and nitride films the median was 0.8 too, but that range was 0.5 to 1.6, and it predicted the changes between one laboratory's films no better than assuming none. In–Zn and In–Ga–Zn oxides read 0.45 to 0.75, and no oxide of Hf or Zr could be checked. Other temperatures are nearly unchecked, and the cold values can be much lower still, as Si₃N₄'s was at 100 K.", "at_300_k_w_per_m_k": 0.842, "along_x_y_and_z_at_300_k_w_per_m_k": [0.862, 0.892, 0.772], "by_temperature_w_per_m_k": {"100 K": 0.428, "150 K": 0.59, "200 K": 0.702, "250 K": 0.783, "300 K": 0.842, "400 K": 0.921, "500 K": 0.969, "600 K": 0.999}}, "dielectric_response": {"method": "Perturbation theory in r²SCAN+rVV10 by our DFT code, on a shifted 2×2×2 mesh, with the ions' part from the harmonic modes at Γ. One soft mode can dominate that part in a cell.", "known_error": "These weren't themselves checked against measurements. In 356 oxide cells both constants were a median 2% above those of a method in VASP, whose static constant erred by about 25% against measured oxides. That one was 1.6 to 1.8 times too high for five of nine films with much La or Zr, and only 0.4 to 0.6 of the four highest measured constants, those of Nb₂O₅, SrTa₂O₆, LaLuO₃ and a bismuth borate.", "electronic_dielectric_constant": 2.93, "static_dielectric_constant": 10.4, "mean_born_charges_e": {"Al": 2.81, "O": -1.9, "Si": 3.25, "Y": 3.65}}, "run_times": ["r²SCAN+rVV10 relaxation, perturbation theory with a field and Allen–Feldman sums in our DFT code (101 atoms): 427 s on 16 vCPUs (AMD EPYC)."]}